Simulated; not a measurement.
{"formula": "FePdTeO6", "space_group": "P4_2nm", "property": "a calculation that gave no result", "of": {"calculation": "a fit to the energies of spin orders", "settings": {"transition": "Curie"}}, "method": {"name": "a fit to the energies of spin orders, for the crystal as relaxed in r²SCAN+U (U = 2.5 eV on Fe)", "program": "The DFT code for the ground state"}, "notes": ["The remaining notes are on the crystal's structure and ground state.", "r²SCAN+U can choose the wrong magnetic order, or give one to a crystal that really has none."], "caution": "Some of these results are doubtful; see the notes after them.", "structure": {"cell": {"a": 4.65, "c": 9.289}, "sites": [["Fe", "2a", 0, 0, 0], ["Pd", "2a", 0, 0, 0.331], ["Te", "2a", 0, 0, 0.6654], ["O", "4c", 0.1872, 0.1872, 0.8271], ["O", "4c", 0.1944, 0.1944, 0.508], ["O", "4c", 0.2044, 0.2044, 0.1592]], "relaxed_in": "r²SCAN+U (U = 2.5 eV on Fe)", "starting_structure": "a calculated one from the Alexandria database"}, "ground_state": {"method": "r²SCAN+U", "program": "dft", "energy_above_hull_meV_per_atom": 25, "magnetic_order": "ferrimagnetic"}, "notes_on_the_results": {"notes": ["Those differ slightly, which adds to the error of any difference between the runs, and can by itself fail a check.", "The calculation in r²SCAN+U (U = 2.5 eV on Fe) gave no ordering temperature. The couplings were to be fitted to the energies of collinear orders. 13 runs were made, in cells of up to 36 atoms, of which 6 are left out, for moments that changed their sizes or directions. The k-meshes have 60 to 100 points. The order's distortion, which is averaged out of the structure, is left out of these runs too. It lowers the calculated order, so the model can understate that order's stability and its ordering temperature. That leaves too few to fix the couplings, so there are no values. Spins that turn over or change size with their order don't follow a Heisenberg model.", "The remaining notes are on the crystal's structure and ground state.", "A distortion to a lower symmetry strains the crystal by up to 1.3% and shifts atoms by up to 0.08 Å, which is averaged out in the structure that is given.", "The crystal has moments on Pd, which has no U, and in our tests on such compounds so narrow a gap in r²SCAN+U was typically a seventh of HSE06's."]}, "run_times": {"this_calculation": ["r²SCAN+U single point, 5 runs (36 atoms, spin-polarised): from 33 s to 82 s (both of those: 75 k-points) on 16 vCPUs (AMD EPYC), summing to 3.9 min.", "r²SCAN+U single point, 2 runs (18 atoms, 100 k-points, spin-polarised): 56 to 74 s each on 4 vCPUs (AMD EPYC).", "r²SCAN+U single point, 5 runs (36 atoms, spin-polarised): from 64 s (75 k-points) to 2.2 min (60 k-points) on 16 vCPUs (AMD EPYC), summing to 9.2 min.", "r²SCAN+U single point (18 atoms, 100 k-points, spin-polarised): 2.0 min on 4 vCPUs (AMD EPYC).", "Together these used 3.8 vCPU-hours."]}}